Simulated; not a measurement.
{"formula": "Na3NpO4(OH)2", "space_group": "Fdd2", "property": "Bader charges", "method": {"name": "r²SCAN, with Bader's analysis of the density", "program": "our DFT code", "known_error": "In our tests on over 100 crystals, our DFT code's and VASP's mean charges of an element differed by 0.01 e in the median, and by about 0.3 e at most, in perchlorates, where our DFT code's match a calculation with all the electrons."}, "notes": ["Sites are numbered by element in the order of the structure's list, and are given only where an element's atoms differ by 0.05 e or more.", "A Bader charge is not an oxidation state: in a salt it's usually smaller, and in an alloy it also counts how the atoms share the space.", "Our own script averages the atoms' charges, and gives any maximum of the density on a bond between two like atoms of a non-metal or metalloid to those atoms.", "The values leave out spin–orbit coupling.", "The remaining notes are on the crystal's structure and ground state.", "Where empty 5f levels set the gap, that in r²SCAN can be far narrower than a hybrid functional's, and we haven't tested it against measurement.", "With spin–orbit coupling a gap in r²SCAN is usually too narrow, so it needn't be nearer the real one than the gap without."], "values": {"mean_charges_e": {"Na": 0.89, "Np": 2.93, "O": -1.13, "H": 0.58}, "charges_of_unlike_sites_e": {"O1": -1.28, "O2": -1.06, "O3": -1.04}, "mean_basin_volumes_Å3": {"Na": 8.9, "Np": 13.6, "O": 17.8, "H": 2.4}}, "structure": {"cell": {"a": 5.927, "b": 20.072, "c": 10.211}, "sites": [["Na", "8a", 0, 0, 0], ["Na", "16b", 0.0042, 0.0911, 0.3422], ["Np", "8a", 0, 0, 0.6656], ["O", "16b", 0.0579, 0.3205, 0.402], ["O", "16b", 0.1054, 0.3027, 0.7851], ["O", "16b", 0.1094, 0.3022, 0.0482], ["H", "16b", 0.0065, 0.3624, 0.3651]], "relaxed_in": "r²SCAN", "starting_structure": "a measured one from the Crystallography Open Database"}, "ground_state": {"method": "r²SCAN", "program": "our DFT code", "energy_above_hull_meV_per_atom": 5, "magnetic_order": "none"}, "run_times": {"this_property": ["Our DFT code, r²SCAN single point with Bader charges (24 atoms, 135 k-points): 19 s on 16 vCPUs (AMD EPYC)."]}}